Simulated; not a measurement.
{"formula": "Nb5B6", "space_group": "Cmmm", "property": "surface energy and work function", "of": {"face": "(0 0 1)", "terminations": ["Nb2B4, with Nb3B2 at 1.65 Å beneath it as cut", "Nb3B2, with Nb2B4 at 1.65 Å beneath it as cut"]}, "method": {"name": "r²SCAN on a slab", "program": "dft", "known_error": "In our r²SCAN tests, work functions were 0.2 eV too low on average and up to 0.7 (37 faces of 16 crystals), and five elements' mean surface energies within 21% of measurement; compounds' are untested."}, "notes": ["The surface stress is rough: in our test on one face of a metal, it went from 0.8 to 1.9 N/m with the mesh and the thickness.", "The cut breaks 50.0 Nb–B (2.37 to 2.49 Å) and 25.0 Nb–Nb (2.93 to 3.30 Å) bonds per nm², for the two new faces together.", "The slab's two sides differ, so its energy and stress are their means, and any pair of numbers is in the order of the terminations.", "The slab is bare and stoichiometric. A learned potential (PET-OMat) chose its cut and starting positions, from which r²SCAN relaxed it, with its middle held. A reconstruction may have been missed, and no other thickness was tried."], "values": {"mean_surface_energy_J_per_m2": 3.9, "work_function_eV": [4.35, 4.12], "mean_tensile_surface_stress_averaged_over_directions_N_per_m": 2.0, "outer_atoms_move_out_from_slab_middle_A": [{"Nb": -0.08, "B": {"least": -0.14, "greatest": 0.0}}, {"Nb": -0.12, "B": -0.11}]}, "structure": {"cell": {"a": 3.155, "b": 22.804, "c": 3.304}, "sites": [["Nb", "2a", 0, 0, 0], ["Nb", "4i", 0, 0.3858, 0], ["Nb", "4j", 0, 0.1943, 0.5], ["B", "4i", 0, 0.2726, 0], ["B", "4j", 0, 0.0818, 0.5], ["B", "4j", 0, 0.4604, 0.5]], "relaxed_in": "r²SCAN", "starting_structure": "a calculated one from the Materials Project", "slab": {"atoms": 44, "thickness_A": 13.2, "surface_cell": {"a": 3.16, "b": 11.51, "gamma": 97.9}}}, "ground_state": {"method": "r²SCAN", "program": "dft", "energy_above_hull_meV_per_atom": 0, "magnetic_order": "none"}, "run_times": {"this_property": ["The learned potential PET-OMat, first guess at the structure, which DFT may not use (11 atoms): 8 s on 4 vCPUs (AMD EPYC).", "The learned potential PET-OMat, screening and relaxations of candidate slabs, 3 runs (at most 112 atoms): from 30 s (1 face) to 3.5 min (15 faces) on 16 vCPUs, summing to 5.0 min.", "r²SCAN relaxation in a fixed cell, 5 runs (cell with vacuum): from 31 s (11 atoms, 132 k-points, 5 steps) to 20 min (88 atoms, 24 k-points, 8 steps) on 16 vCPUs (AMD EPYC), summing to 53 min.", "r²SCAN single point (11 atoms, 306 k-points, cell with vacuum): 17 s on 4 vCPUs (AMD EPYC).", "r²SCAN single point, 8 runs: from 15 s (11 atoms, 1,800 k-points) to 5.3 min (88 atoms, 54 k-points, cell with vacuum) on 16 vCPUs, summing to 16 min.", "Together these used 20 vCPU-hours.", "These runs were for 5 cuts of its faces together."]}}